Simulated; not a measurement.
{"series": "Fluorite oxides with 3 Ba on cation sites and 3 anion vacancies, in a cell of 32 formula units, stress-free", "what_changes": "the host", "about": "These values are gathered from the members' own records, and the series may have further members that aren't given here. A pair of members is compared in the methods that have both. The methods disagree on it if two put it in opposite orders, each by more than any stated margin, and it's otherwise too close to tell if one is within that margin. Signs are counted likewise. A percentage is null where the mean size is within the margin. Agreement between methods doesn't show that they're right.", "quantities": [{"quantity": "the monoclinic (P2₁/c) phase's energy over the polar phase's, in meV per formula unit"}, {"quantity": "the tetragonal (P4₂/nmc) phase's energy over the polar phase's, in meV per formula unit"}, {"quantity": "the polar phase's gap, in eV", "methods_and_checks": ["DFT, from structures that the learned potential PET-MAD proposed. Each semilocal functional has its own relaxations, and any other method is a single point on those of r²SCAN+rVV10. The gap counts a defect's level. The nearest checks against measurements follow. The HSE06 gap, against a film of Hf0.5Zr0.5O2: 6% too high on 1 value (mark 10%). This met our marks."], "members": [{"member": "Hf0.5Zr0.5O2", "note": "The polar phase isn't kept in r²SCAN. Its own record lists a doubt. Of two searches for the stress-free polar phase, before any neutral vacancy was added, the less distorted cell was kept, which lay 16% of the way to another phase or variant. The other, at 28%, was 10 meV per formula unit lower in r²SCAN+rVV10.", "r²SCAN+rVV10": 4.02, "PBEsol": 3.57, "LDA": 3.53, "HSE06": 5.12}, {"member": "HfO2", "note": "Its own record lists a doubt. Of two searches for the stress-free polar phase, before any neutral vacancy was added, the less distorted cell was kept, which lay 13% of the way to another phase or variant. The other, at 27%, was 37 meV per formula unit lower in r²SCAN+rVV10.", "r²SCAN+rVV10": 3.97, "r²SCAN": 4.02, "PBEsol": 3.53, "LDA": 3.5, "HSE06": 5.06}, {"member": "ZrO2", "note": "Its own record lists a doubt. The cell that is listed as the polar phase is strongly distorted, and lies 30% of the way to the tetragonal phase.", "r²SCAN+rVV10": 4.09, "r²SCAN": 4.11, "PBEsol": 3.61, "LDA": 3.61, "HSE06": 5.21}], "agreement": {"margin": 0.03, "all methods": {"on_each_member's_sign": {"agree": 3, "disagree": 0}, "on_each_pair's_order": {"agree": 2, "disagree": 0, "too_close_to_tell": 1}}, "PBEsol against r²SCAN+rVV10": {"on_each_member's_sign": {"agree": 3, "disagree": 0}, "on_each_pair's_order": {"agree": 3, "disagree": 0}, "mean_difference": -0.457, "mean_absolute_difference_as_percent_of_the_mean_size": 11.3, "mean_absolute_difference_in_changes_between_members_as_percent_of_their_mean_size": 33.3}, "LDA against r²SCAN+rVV10": {"on_each_member's_sign": {"agree": 3, "disagree": 0}, "on_each_pair's_order": {"agree": 2, "disagree": 0, "too_close_to_tell": 1}, "mean_difference": -0.48, "mean_absolute_difference_as_percent_of_the_mean_size": 11.9, "mean_absolute_difference_in_changes_between_members_as_percent_of_their_mean_size": 16.7}, "HSE06 against r²SCAN+rVV10": {"on_each_member's_sign": {"agree": 3, "disagree": 0}, "on_each_pair's_order": {"agree": 3, "disagree": 0}, "mean_difference": 1.1, "mean_absolute_difference_as_percent_of_the_mean_size": 27.4, "mean_absolute_difference_in_changes_between_members_as_percent_of_their_mean_size": 25.0}, "r²SCAN against r²SCAN+rVV10": {"on_each_member's_sign": {"agree": 2, "disagree": 0}, "on_each_pair's_order": {"agree": 1, "disagree": 0}, "mean_difference": 0.035, "mean_absolute_difference_as_percent_of_the_mean_size": 0.9, "mean_absolute_difference_in_changes_between_members_as_percent_of_their_mean_size": 25.0}}}, {"quantity": "the barrier to uniform reversal across the cation planes, in meV per formula unit"}, {"quantity": "the barrier on the lowest free path found, in meV per formula unit"}, {"quantity": "the polarisation that reverses across the cation planes, in μC/cm²", "methods_and_checks": ["DFT, from structures that the learned potential PET-MAD proposed. Each semilocal functional has its own relaxations, and any other method is a single point on those of r²SCAN+rVV10. The nearest checks against measurements follow, for r²SCAN+rVV10. The polarisation by the tetragonal route, against spontaneous ones inferred from Y-doped HfO2 films: 12% off on 3 values (mark 20%). This met our marks. That polarisation, against √3 times the remanent one of (111) HfO2 films with Ce, Y or Zr: 2.1 times as large on 5 values (mark 20%); the changes are 46% off; 2 of 2 go the right way. This missed our marks. A remanent value counts only the part of a film that is polar and switches."], "members": [{"member": "Hf0.5Zr0.5O2", "note": "No value, as the reversed state distorted past our own limits for counting it as that phase, or changed its variant."}, {"member": "HfO2", "note": "Its own record lists a doubt. Of two searches for the stress-free polar phase, before any neutral vacancy was added, the less distorted cell was kept, which lay 13% of the way to another phase or variant. The other, at 27%, was 37 meV per formula unit lower in r²SCAN+rVV10. On the route across the cation planes, in r²SCAN+rVV10, r²SCAN, PBEsol and LDA, an atom ends on another site than its own, as when it fills a vacancy. That hop is part of the route's energies and of the charge that it moves.", "r²SCAN+rVV10": 64.7, "r²SCAN": 66.2, "PBEsol": 65.3, "LDA": 64.9}, {"member": "ZrO2", "note": "Its own record lists a doubt. The cell that is listed as the polar phase is strongly distorted, and lies 30% of the way to the tetragonal phase. In LDA, the reversed state of the route across the cation planes relaxed to a structure nearer to the cubic phase. On the route across the cation planes, in r²SCAN+rVV10, r²SCAN and PBEsol, an atom ends on another site than its own, as when it fills a vacancy. That hop is part of the route's energies and of the charge that it moves.", "r²SCAN": 67.6, "PBEsol": 67.8}]}]}